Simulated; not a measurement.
{"formula": "Ba2VBr6", "space_group": "P2_1/c", "property": "relaxed structure and formation energy", "method": {"name": "r²SCAN+U+rVV10 (U = 1 eV on V)", "program": "dft", "known_error": "On oxides and halides with a U in our tests, it missed measured formation enthalpies by 0.03 eV per atom and volumes by 2% on average. Its competing phases and elements may have used any of our builds. Put on one zero, their energies agreed within 0.13 meV per atom in nine of ten, but about one magnetic run in fifty ended in another state."}, "notes": ["A learned potential took the relaxation's first steps, and DFT finished it. No distortion of lower symmetry was looked for, except any that an order of spins or orbitals brings, so the crystal may be unstable against one.", "The hull is built from a list of measured and predicted phases of these elements, in the same method. Most of those were relaxed by a learned potential and then loosely by DFT, which in a few left the potential's cell as it was.", "The energies of the metals with a U, and of O₂, F₂ and Cl₂, each have a shift that is fitted to measured formation enthalpies.", "A label such as Br1 counts that element's sites, in the structure's order.", "The formation energy is relative to bcc Ba, V's fitted energy and solid Br₂.", "Our list of phases has no other structure of this formula, so none was compared.", "In our tests on five chlorides and bromides, the gap in r²SCAN with a U was up to 1.5 eV too narrow.", "r²SCAN+U+rVV10 can choose the wrong magnetic order, or give one to a crystal that really has none."], "caution": "Some of these results are doubtful; see the notes after them.", "values": {"formation_energy_eV_per_atom": -2.101, "energy_above_hull_meV_per_atom": 6, "band_gap_eV": 3.26, "gap_is_direct": true, "least_direct_gap_eV": 3.26, "density_g_per_cm3": 4.71, "volume_Å3_per_atom": 31.55, "magnetic_order": "antiferromagnetic", "kind_of_order_is_decided_in_this_method": false, "net_moment_μB_per_formula_unit": 0.0, "dimensions_of_bonding": 3, "is_polar": false, "nearest_neighbours_Å": {"V–Br": 2.63, "Ba–Br": 3.24}, "neighbours": {"Ba": "9 Br (8 at 3.24 to 3.42 and 1 at 3.88 Å)", "V": "6 Br (2 at 2.63, 2 at 2.65 and 2 at 2.68 Å) [VBr₆ octahedron, angles 86 to 94°]", "Br1": "1 V at 2.63 Å and 3 Ba (1 at 3.24, 1 at 3.29 and 1 at 3.88 Å)", "Br2": "1 V at 2.68 Å and 3 Ba (1 at 3.32, 1 at 3.34 and 1 at 3.39 Å)", "Br3": "1 V at 2.65 Å and 3 Ba (1 at 3.24, 1 at 3.32 and 1 at 3.42 Å)"}, "lowest_mixture_of_other_formulas": [{"formula": "BaBr2", "space_group": "Pnma", "share_of_atoms": 0.667, "formation_energy_eV_per_atom": -2.556, "structure_is_from": "the Materials Project"}, {"formula": "VBr2", "space_group": "P-3m1", "share_of_atoms": 0.333, "formation_energy_eV_per_atom": -1.209, "structure_is_from": "the Materials Project"}], "energy_above_that_mixture_meV_per_atom": 6}, "structure": {"cell": {"a": 6.893, "b": 8.158, "c": 12.112, "beta": 123.51}, "sites": [["Ba", "4e", 0.287, 0.1028, 0.7434], ["V", "2a", 0, 0, 0], ["Br", "4e", 0.1664, 0.0161, 0.2545], ["Br", "4e", 0.2095, 0.7078, 0.0458], ["Br", "4e", 0.3656, 0.1691, 0.0443]], "relaxed_in": "r²SCAN+U+rVV10 (U = 1 eV on V)", "before_relaxation": {"source": "a calculated one from the Alexandria database", "space_group": "P2_1/c", "cell": {"a": 7.148, "b": 8.264, "c": 12.375, "beta": 124.26}, "sites": [["Ba", "4e", 0.2813, 0.1046, 0.7447], ["V", "2a", 0, 0, 0], ["Br", "4e", 0.1543, 0.0182, 0.2492], ["Br", "4e", 0.2087, 0.7126, 0.0486], ["Br", "4e", 0.3575, 0.1644, 0.047]]}}, "notes_on_the_results": {"notes": ["The lowest orders that were compared lie within 1 meV per magnetic atom of each other, so in this method the crystal would order only below about 10 K, if at all, unless other pairs of spins couple more strongly.", "Through its 9 Br, Ba shares faces with 2 Ba and 2 V, edges with 2 Ba and 1 V, and corners with 8 Ba and 1 V. Through its 6 Br, V shares faces with 4 Ba, edges with 2 Ba, and corners with 2 Ba.", "The relaxed crystal is itself among the listed phases, one from Alexandria.", "The magnetic order is undecided, since the lowest states are too close to rank with confidence.", "The gap depends on the order: in r²SCAN+U+rVV10 and on the same k-points, another state, with a net moment of 3.0 μB per formula unit, has a gap that is 0.13 eV narrower.", "Occupations of the d shells' natural orbitals, out of 1 for each spin, with U = 1 eV on V: V, majority 0.99 × 3, 0.18, 0.16 and minority 0.14, 0.13, 0.03 × 3.", "The band gap is direct, at the zone-boundary point k = (0.5, 0.5, 0). The conduction bands are as low at the zone-boundary point k = (0.5, 0.5, −0.5), to within 0.01 eV. Here k is in the reciprocal axes of the conventional cell."]}, "run_times": {"relaxation_and_ground_state": ["The learned potential PET-OMat, first guess at the structure, which DFT may not use (18 atoms): 14 s on 4 vCPUs (AMD EPYC).", "r²SCAN+U+rVV10 single point, 11 runs (spin-polarised): from 9 s (18 atoms, 18 k-points, light settings) to 40 s (18 atoms, 72 k-points) on 16 vCPUs (Intel Xeon), summing to 2.9 min.", "r²SCAN+U+rVV10 single point, 2 runs (18 atoms, 12 k-points, light settings): 18 s and 25 s (spin-polarised) on 4 vCPUs (Intel Xeon).", "r²SCAN+U+rVV10 relaxation (18 atoms, 24 k-points, spin-polarised, 5 steps): 27 s on 16 vCPUs (Intel Xeon).", "r²SCAN+U+rVV10 single point with band energies, 2 runs (18 atoms, 72 k-points, spin-polarised): 55 s (bands at 46 k-points) and 63 s (bands at 80 k-points) on 16 vCPUs (Intel Xeon).", "Together these used 88 vCPU-minutes."]}}